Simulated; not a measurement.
{"formula": "Ba2Rh4Si5", "space_group": "Cmcm", "property": "optical response and colour of a metal", "method": {"name": "r²SCAN", "program": "dft", "known_error": "In our tests on 21 metals, its reflectance near 633 nm missed the measured one by 4 percentage points in the median, but by 19 to 28 in copper, TiN and AuAl₂, and in an earlier test by 38 in VN."}, "notes": ["The spectrum is that of independent particles, without local fields or spin–orbit coupling. The free electrons' damping isn't calculated, but taken as 0.1 eV. The transitions between bands are smeared by 0.1 eV, and their lifetimes, which would smooth peaks and dips, are left out.", "A reflectance is a flat surface's at normal incidence, and the colour is that of its mirror reflection in daylight. They and ε are means over polarisations. The film is free-standing and has that mean ε, and the sunlight is AM1.5G. The sphere is far smaller than the wavelength, and a value for a range is a mean over photon energy."], "caution": "Some of these results are doubtful; see the notes after them.", "values": {"unscreened_plasma_energy_of_free_electrons_eV": null, "polarisation_of_plasmon_and_onset": "none, as they are those of the mean ε", "lowest_plasmon_eV": null, "interband_onset_eV": null, "reflectance_percent": {"450 nm": 49, "550 nm": 49, "633 nm": 49, "650 nm": 50}, "permittivity_at_633_nm": {"ε1": 7.5, "ε2": 20}, "interband_ε2": {"0.5 eV": 24, "0.75 eV": 21, "1 eV": 21, "1.25 eV": 21, "1.5 eV": 20, "2 eV": 19, "3 eV": 15, "5 eV": 7.2}, "colour_CIELAB": {"L*": 75, "a*": 0, "b*": 0, "C*": 0}, "sunlight_absorbed_by_an_opaque_piece_percent": 51, "daylight_through_a_10_nm_film_percent": 24, "width_of_hyperbolic_range_eV": 0.0, "absorption_of_a_small_sphere_in_water_um2_per_um3": {"400 to 700 nm": 12, "700 to 1350 nm": 3.9}, "mean_interband_ε2_from_800_to_2500_nm": 21}, "structure": {"cell": {"a": 11.097, "b": 6.622, "c": 11.332}, "sites": [["Ba", "8e", 0.2019, 0, 0], ["Rh", "8f", 0, 0.306, 0.1329], ["Rh", "8g", 0.1234, 0.6472, 0.25], ["Si", "4c", 0, 0.9707, 0.25], ["Si", "8f", 0, 0.3461, 0.5742], ["Si", "8g", 0.1864, 0.2957, 0.25]], "relaxed_in": "r²SCAN", "starting_structure": "a guess, made by putting other elements into a known structure and scaling its cell"}, "ground_state": {"method": "r²SCAN", "program": "dft", "energy_above_hull_meV_per_atom": 65, "magnetic_order": "none"}, "notes_on_the_results": {"notes": ["In this method it is a semimetal, whose few free carriers depend on how the Fermi level is smeared. Their plasma energy comes out about 1.1 eV (1.1 along a, 1.0 along b and 1.2 along c), which is too rough to count as a value, and the plasmon gets none either.", "The mean ε₂ of the transitions between bands is already over 1 at 0.3 eV, the lowest energy that is looked at, so no onset is given.", "At 633 nm, depending on the polarisation, it reflects 48% along a, 45% along b and 54% along c, a contrast of 9 points.", "The absorption of a small sphere of it in water has no strong, clear peak between 0.5 and 5 eV, but rises to 57 μm² per μm³ by 5 eV. The sphere's plasmon needs ε₁ near −3.5 and a small ε₂.", "From 3.97 eV to 5.72 eV, ε₁ is negative for one polarisation and positive for another, and that is the widest of several such stretches. But to count as hyperbolic it has to be larger in size than ε₂ in both, and no such range is 0.05 eV wide. Within that stretch it comes nearest at 4.26 eV, where ε is −0.08 + 7.9i along a, −1.5 + 8.9i along b and 1.2 + 7.0i along c.", "The remaining notes are on the crystal's structure and ground state.", "The ground state's bands, in r²SCAN, touch or overlap only slightly, and that functional can close a real gap."]}, "run_times": {"this_property": ["r²SCAN single point with independent-particle optics (22 atoms, 144 k-points, 72-point k-mesh for the optics, 289 bands, k·p interpolation between the k-points): 82 s on 16 vCPUs (Intel Xeon)."]}}